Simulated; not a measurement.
{"formula": "La2CoIrO6", "space_group": "P2_1/c", "property": "refractive index and optical absorption", "method": {"name": "r²SCAN+U by independent particles, moved to HSE06's gap, without excitons, local fields, phonons or spin–orbit coupling", "program": "dft", "known_error": "We have no test on magnets, and in our tests on 54 other crystals with direct gaps over 1.2 eV, it missed the refractive index measured below the gap by 3% on average."}, "notes": ["Spin–orbit coupling, which is left out, may change the gap and this spectrum.", "The onsets share the error of HSE06's gap. In our tests on 44 magnetic insulators of 3d metals, HSE06 missed the measured gap, mostly an edge of absorption, by 0.7 eV on average, and was usually too wide.", "Coordinates of k are in the reciprocal axes of the conventional cell.", "The remaining notes are on the crystal's structure and ground state.", "The ground state's two gaps alone don't show whether spin–orbit coupling has inverted the bands.", "The magnetic orders were compared without spin–orbit coupling, which is strong on Ir, and can change which is lowest.", "r²SCAN+U can choose the wrong magnetic order, or give one to a crystal that really has none."], "caution": "Some of these results are doubtful; see the notes after them.", "structure": {"cell": {"a": 5.503, "b": 5.816, "c": 9.534, "beta": 124.43}, "sites": [["La", "4e", 0.231, 0.0554, 0.7475], ["Co", "2a", 0, 0, 0], ["Ir", "2d", 0.5, 0, 0.5], ["O", "4e", 0.1558, 0.2024, 0.4516], ["O", "4e", 0.2677, 0.7074, 0.4576], ["O", "4e", 0.3365, 0.0233, 0.253]], "relaxed_in": "r²SCAN+U (U = 2.3 eV on Co)", "starting_structure": "a calculated one from the Materials Project"}, "values": {"refractive_index_at_long_wavelengths": 2.6, "electronic_permittivity": 6.76, "refractive_index_at_589_nm": 1.79, "refractive_index_at_589_nm_by_polarisation": {"along b": 1.32, "nearly perpendicular to the bc plane": 1.8, "at 6° from c": 2.16}, "birefringence_at_long_wavelengths": 0.207, "birefringence_at_589_nm": 0.841, "abbe_number": null, "onset_of_direct_absorption_at_1_per_μm_eV": 1.46, "onset_above_band_gap_eV": 0.08, "onset_of_direct_absorption_at_10_per_μm_eV": 1.55, "direct_absorption_at_589_nm_per_μm": 3.2, "efficiency_of_an_ideal_solar_cell_0.5_μm_thick_by_direct_absorption_percent": 26.4}, "ground_state": {"method": "r²SCAN+U", "program": "dft", "energy_above_hull_meV_per_atom": 0, "magnetic_order": "ferromagnetic"}, "notes_on_the_results": {"notes": ["Every transition is moved up by 1.23 eV, which makes the least direct gap 1.45 eV, as in HSE06. The band gap in HSE06 is 1.38 eV, and without phonons nothing is absorbed between the two.", "The transition across r²SCAN+U's least direct gap, at the zone-boundary point k = (0.5, 0, 0), is forbidden or nearly so: its Kane energy 2|p|²/m is under 0.01 eV. The first transition at that point whose mean Kane energy is 1 eV or more lies 2.91 eV higher. But absorption is strong just above that gap, so the transition across the least direct gap doesn't describe the edge.", "The polarisations' onsets lie close together: their spread, from where one reaches 1 per μm to where all do, is 0.06 eV.", "Up to 8 eV, the mean ε₂, smoothed, has peaks of 9.4 at 1.7 eV, 3.3 at 2.7 eV, 2.1 at 4.4 eV and 5.1 at 5.7 eV.", "Light of 589 nm lies above the direct gap, so the index there is the real part of a complex one, which we haven't tested and which can change fast with the wavelength. The mean index rises by 1.3206 from 656 to 486 nm, for an Abbe number of 0.6, which doesn't count, since the crystal absorbs at or near those wavelengths.", "Sunlight (AM1.5G) offers 33.8 mA/cm² above the band gap of 1.38 eV, of which a film 500 nm thick on a mirror, with no reflection at its front, absorbs 26.7. With only the radiative loss of a perfect absorber with that gap, a film's efficiency would be 26.4%. That is as uncertain as the absorption near the edge.", "The shift exceeds the gap that it corrects, so the strength of the absorption near the edge is uncertain. Where that absorption is strong, the index is uncertain too, even at long wavelengths. In a magnet one shift for all transitions is crude, and those within an ion's own shell, which colour many such crystals, are missing. If p, d or f levels of Ir form a band edge, spin–orbit coupling mixes them, which can brighten a weak or forbidden transition, though not one that parity forbids. r²SCAN+U misplaces the f levels of La, so the transitions from or to them are unreliable.", "HSE06 can hold up moments and open a false gap in a compound of a 4d or 5d metal that is really a metal, as many ruthenates and molybdates are.", "The remaining notes are on the crystal's structure and ground state.", "The crystal has moments on Ir, which has no U, and in our tests on such compounds so narrow a gap in r²SCAN+U was typically a seventh of HSE06's."]}, "run_times": {"this_property": ["HSE06 single point with band energies (20 atoms, 36 k-points, bands at 8 k-points, spin-polarised): 6.5 min on 16 vCPUs (AMD EPYC).", "r²SCAN+U single point with independent-particle optics, 2 runs (20 atoms, 160 k-points, spin-polarised): 2.0 min (1 k-point for the optics, 92 empty bands) and 18 min (125 empty bands) on 16 vCPUs.", "Together these used 7.1 vCPU-hours."]}}